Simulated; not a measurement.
{"formula": "Tl2HfBr2Cl4", "space_group": "C2/m", "property": "refractive index and optical absorption", "method": {"name": "r²SCAN+rVV10 by independent particles, moved to HSE06's gap, without excitons, local fields, phonons or spin–orbit coupling", "program": "dft", "known_error": "In our tests on 54 crystals with direct gaps over 1.2 eV, it missed the refractive index measured below the gap by 3% on average, while Abbe numbers were about a quarter too high, and absorption near the edge was often only half the measured."}, "notes": ["If p, d or f levels of Tl form a band edge, spin–orbit coupling mixes them, which can brighten a weak or forbidden transition, though not one that parity forbids.", "The onsets rest on HSE06's gap, which is too narrow in such halides, and leave out excitons, which lower a real edge and so take back part of that error. In our tests on five, that gap lay from 1.5 eV under the measured edge of absorption to 0.3 above it.", "In our tests on five halides of Tl or Pb, HSE06's gap with the coupling was 0.4 to 1.0 eV narrower than the measured one.", "Coordinates of k are in the reciprocal axes of the conventional cell.", "The remaining notes are on the crystal's structure and ground state.", "The gap of a halide in r²SCAN+rVV10 is typically 25 to 35% too narrow, by our tests."], "caution": "Some of these results are doubtful; see the notes after them.", "values": {"refractive_index_at_long_wavelengths": 2.04, "electronic_permittivity": 4.14, "refractive_index_at_589_nm": 2.1, "refractive_index_at_589_nm_by_polarisation": {"nearly perpendicular to the bc plane": 2.09, "along b": 2.1, "at 4° from c": 2.11}, "birefringence_at_long_wavelengths": 0.014, "birefringence_at_589_nm": 0.016, "abbe_number": 23, "onset_of_direct_absorption_at_1_per_μm_eV": 4.69, "onset_above_band_gap_eV": 0.22, "onset_of_direct_absorption_at_10_per_μm_eV": 4.91, "direct_absorption_at_589_nm_per_μm": 0, "efficiency_of_an_ideal_solar_cell_0.5_μm_thick_by_direct_absorption_percent": 0.0}, "structure": {"cell": {"a": 12.6, "b": 7.009, "c": 7.064, "beta": 124.54}, "sites": [["Tl", "4i", 0.2475, 0, 0.7689], ["Hf", "2a", 0, 0, 0], ["Br", "4i", 0.2508, 0, 0.2951], ["Cl", "8j", 0.0201, 0.2452, 0.7773]], "relaxed_in": "r²SCAN+rVV10", "starting_structure": "a calculated one from the Alexandria database"}, "ground_state": {"method": "r²SCAN+rVV10", "program": "dft", "energy_above_hull_meV_per_atom": 2, "magnetic_order": "none"}, "notes_on_the_results": {"notes": ["Every transition is moved up by 0.75 eV, which makes the least direct gap 4.66 eV, as in HSE06. The band gap in HSE06 is 4.46 eV, and without phonons nothing is absorbed between the two.", "The transition across r²SCAN+rVV10's least direct gap, at a point near k = (0.27, 0.28, −0.24), is weak: its Kane energy 2|p|²/m is 0.05 eV, as a mean over polarisations. The first transition at that point whose mean Kane energy is 1 eV or more lies 0.45 eV higher.", "The polarisations' onsets lie close together: their spread, from where one reaches 1 per μm to where all do, is 0.02 eV.", "Up to 12 eV, the mean ε₂, smoothed by 0.1 eV, has peaks of 5.0 at 5.3 eV, 6.1 at 6.1 eV, 5.7 at 8.0 eV and 3.6 at 10.8 eV.", "Spin–orbit coupling, which is left out, narrows the least direct gap by 0.18 eV, and may move the onsets by as much."]}, "run_times": {"this_property": ["HSE06 single point with band energies (9 atoms, 3×3×3 k-mesh, bands at 7 k-points): 11 s on 16 vCPUs (AMD EPYC).", "r²SCAN+rVV10 single point with independent-particle optics (9 atoms, 72 k-points, 36-point k-mesh for the optics, 98 bands, k·p interpolation between the k-points): 51 s on 4 vCPUs (Intel Xeon).", "r²SCAN+rVV10 single point with independent-particle optics (9 atoms, 72 k-points, 1 k-point for the optics, 28 empty bands): 33 s on 4 vCPUs (Intel Xeon).", "Together these used 8.5 vCPU-minutes."]}}